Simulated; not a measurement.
{"formula": "Y2RuZn", "space_group": "P4/mmm", "property": "surface energy and work function", "of": {"face": "(1 0 0)", "terminations": ["2 Y, with RuZn at 1.73 Å beneath it as cut", "RuZn, with 2 Y at 1.73 Å beneath it as cut"]}, "method": {"name": "r²SCAN on a slab", "program": "dft", "known_error": "In our r²SCAN tests, work functions were 0.2 eV too low on average and up to 0.7 (37 faces of 16 crystals), and five elements' mean surface energies within 21% of measurement; compounds' are untested."}, "notes": ["The surface stress is rough: in our test on one face of a metal, it went from 0.8 to 1.9 N/m with the mesh and the thickness.", "The cut breaks 16.4 Y–Ru (2.95 Å), 16.4 Y–Zn (3.09 Å), 8.2 Y–Y (3.47 Å) and 4.1 Ru–Ru (3.47 Å) bonds per nm², for the two new faces together.", "The slab's two sides differ, so its energy and stress are their means, and any pair of numbers is in the order of the terminations.", "The slab is bare and stoichiometric. A learned potential (PET-OMat) chose its cut and starting positions, from which r²SCAN relaxed it, with its middle held. A reconstruction may have been missed, and no other thickness was tried."], "caution": "The crystal's structure or ground state is in some doubt; see the notes after the results.", "structure": {"cell": {"a": 3.468, "c": 7.038}, "sites": [["Y", "2g", 0, 0, 0.233], ["Ru", "1c", 0.5, 0.5, 0], ["Zn", "1d", 0.5, 0.5, 0.5]], "relaxed_in": "r²SCAN", "starting_structure": "a calculated one from the Open Quantum Materials Database", "slab": {"atoms": 20, "thickness_A": 17.3, "surface_cell": {"a": 3.47, "b": 7.04, "gamma": 90.0}}}, "values": {"mean_surface_energy_J_per_m2": 1.61, "work_function_eV": [3.2, 3.99], "mean_tensile_surface_stress_averaged_over_directions_N_per_m": 0.7, "outer_atoms_move_out_from_slab_middle_A": [{"Y": -0.09}, {"Ru": -0.44, "Zn": 0.04}]}, "ground_state": {"method": "r²SCAN", "program": "dft", "energy_above_hull_meV_per_atom": 0, "magnetic_order": "none"}, "notes_on_the_results": {"notes": ["Another cut of this face gives 1.66 J/m².", "The remaining notes are on the crystal's structure and ground state.", "Learned potentials relaxed some other structures of this formula and put them higher, and DFT didn't calculate them, so one may still be lower."]}, "run_times": {"this_property": ["The learned potential PET-OMat, first guess at the structure, which DFT may not use (4 atoms): 5 s on 4 vCPUs (AMD EPYC).", "The learned potential PET-OMat, screening and relaxations of candidate slabs, 3 runs (at most 112 atoms): from 30 s (1 face) to 2.6 min (14 faces) on 16 vCPUs (AMD EPYC), summing to 3.7 min.", "r²SCAN relaxation in a fixed cell (8 atoms, 121 k-points, cell with vacuum, 4 steps): 33 s on 4 vCPUs (Intel Xeon).", "r²SCAN relaxation in a fixed cell, 3 runs (cell with vacuum): from 20 s (24 atoms, 44 k-points, 5 steps) to 53 s (40 atoms, 33 k-points, 4 steps) on 16 vCPUs, summing to 2.0 min.", "r²SCAN single point, 5 runs: from 28 s (4 atoms, 2,560 k-points) to 71 s (8 atoms, 1,216 k-points) on 4 vCPUs (Intel Xeon), summing to 4.6 min.", "r²SCAN single point, 3 runs (cell with vacuum): from 23 s (20 atoms, 128 k-points) to 61 s (40 atoms, 64 k-points) on 16 vCPUs, summing to 2.0 min.", "Together these used 2.4 vCPU-hours.", "These runs were for 4 cuts of its faces together."]}}